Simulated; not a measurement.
{"formula": "SrSc2S4", "space_group": "Pnma", "property": "point defect", "of": {"defect": "interstitial Sc"}, "method": {"name": "HSE06 supercell at one k-point, with the atoms held where r²SCAN left them after a search in PBEsol, and corrected for its size", "program": "VASP 6.6.1, with our DFT code for the band gap and the permittivities, and pydefect 0.10.1 for the correction", "known_error": "This sort of defect wasn't checked systematically, but donors' levels deeper than 0.1 eV were 0.3 eV from measured ones on average, and anion vacancies' 0.5 eV."}, "notes": ["Charges from +3 to +1 were calculated, in a supercell of 84 atoms whose images lie 11.4 Å apart. There, at one mean-value k-point, away from Γ, VASP relaxed ten defect structures with PBEsol, and then, with r²SCAN, the best at each charge that the defect held. A relaxation stops, often at its first step in the second functional, once it is predicted to gain under 4 meV more in the first or 8 meV in the second, and that gain is counted. One that runs out of steps may have up to 50 meV left. The size correction (after Kumagai and Oba) uses a static permittivity of 15.1 to 18.8 by axis.", "Where Sc has a partly filled d or f shell, its levels are less sure, since its structures and spins come from semilocal functionals, and a hybrid too can misplace such a shell.", "Each charge's spin was chosen at a k-point that splits degenerate levels, and in PBEsol unless another came close there, so a higher one may be the true one. Only its likeliest places were calculated, so a lower one may have been missed. Only the nearest neighbours are listed, so longer bonds may be left out.", "The remaining notes are on the crystal's structure and ground state.", "The gap in r²SCAN is typically 20 to 30% too narrow, by our tests."], "structure": {"cell": {"a": 11.692, "b": 3.793, "c": 13.707}, "sites": [["Sr", "4c", 0.2392, 0.25, 0.1661], ["Sc", "4c", 0.0598, 0.25, 0.3903], ["Sc", "4c", 0.0811, 0.25, 0.9014], ["S", "4c", 0.0863, 0.25, 0.5747], ["S", "4c", 0.2964, 0.25, 0.8398], ["S", "4c", 0.3777, 0.25, 0.5269], ["S", "4c", 0.4721, 0.25, 0.2844]], "relaxed_in": "r²SCAN", "starting_structure": "a measured one from the Crystallography Open Database"}, "values": {"host_band_gap_eV": 2.33, "stable_charges": [3, 2, 1, 0], "further_charges_may_be_stable": true, "transition_levels": [{"charges": "+3/+2", "above_valence_band_eV": 1.5, "below_conduction_band_eV": 0.83}, {"charges": "+2/+1", "above_valence_band_eV": 2.2, "below_conduction_band_eV": 0.13}, {"charges": "+1/0", "above_valence_band_eV": null, "below_conduction_band_eV": null}]}, "ground_state": {"method": "r²SCAN", "program": "our DFT code", "energy_above_hull_meV_per_atom": 0, "magnetic_order": "none"}, "notes_on_the_results": {"notes": ["VASP then ran HSE06 on three of the defect's structures and on the perfect cell, with the atoms held. Those are the states that were stable in r²SCAN or might become so, with any other spin that lay lowest in PBEsol but that neither of the two could hold, and the hybrid hasn't tested any other charge. The valence-band top is the perfect cell's highest level, moved by r²SCAN's step from its k-point to the true top, and the gap of 2.3 eV is HSE06's by our DFT code.", "As the Fermi level rises through the gap, the defect's charge goes from +3 to +2, then +1, then 0. (+3/+2) lies 1.50 eV above the valence-band top and 0.83 eV below the conduction-band bottom. (+2/+1) lies 2.20 eV above the valence-band top and 0.13 eV below the conduction-band bottom. (+1/0) isn't settled: at a charge of 0, a further electron may well be held like the one before it, but this method can't show by how much. It isn't known whether the defect can turn negative.", "Counting from the valence-band top, the study from r²SCAN's energies, in the same gap, has (+3/+2) at 1.45 eV; (+2/+1) at 2.07 eV; (+1/0) not settled.", "At a charge of +3, it has 4 S at 2.30 to 2.47 Å. At a charge of +2, with one unpaired electron and 90% of the atoms' spin on two Sc, it has 4 S at 2.36 to 2.53 Å and 1 Sc at 2.69 Å. At a charge of +1, with two unpaired electrons and 78% of the atoms' spin on four Sc, it has 4 S at 2.32 to 2.50 Å."]}, "run_times": {"this_property": ["Our DFT code, r²SCAN single point (28 atoms, 20 k-points): 49 s on 4 vCPUs (Intel Xeon Platinum 8259CL).", "Our DFT code, HSE06 single point with band energies (28 atoms, 24 k-points, bands at 2 k-points): 4.1 min on 32 vCPUs (AMD EPYC).", "Our DFT code, r²SCAN single point with band energies (28 atoms, 48 k-points, bands at 4 k-points): 11 s on 16 vCPUs (AMD EPYC).", "Our DFT code, r²SCAN DFPT Γ-point phonons, permittivity and Born charges with their ground state (28 atoms, 24 k-points, further k-points of its own for the field's response): 2.6 min on 16 vCPUs (AMD EPYC).", "pydefect, finite-size charge corrections, 16 runs: 2 to 3 s each on 4 vCPUs, summing to 36 s.", "Its runs, timed or not, include those on the perfect crystal, and the semilocal search for the defect's structures."]}}